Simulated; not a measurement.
{"formula": "La2Cu3GaGe4", "space_group": "P-4m2", "property": "relaxed structure and formation energy", "method": {"name": "r²SCAN", "program": "dft", "known_error": "On alloys and other crystals with few anions or none in our tests, it missed measured formation enthalpies by 0.05 eV per atom and volumes by 1.5% on average. Its competing phases and elements may have used any of our builds. Put on one zero, their energies agreed within 0.13 meV per atom in nine of ten, but about one magnetic run in fifty ended in another state."}, "notes": ["A learned potential took the relaxation's first steps, and DFT finished it. No distortion of lower symmetry was looked for, except any that an order of spins or orbitals brings, so the crystal may be unstable against one.", "The hull is built from a list of measured and predicted phases of these elements, in the same method. Most of those were relaxed by a learned potential and then loosely by DFT, which in a few left the potential's cell as it was.", "In our tests the cohesive energies of 22 transition metals missed by 0.4 eV per atom on average, and a compound carries its elements' errors in proportion.", "The states at the Fermi level are averaged over about 0.1 eV.", "A label such as Cu1 counts that element's sites, in the structure's order.", "The formation energy is relative to double hcp La, fcc Cu, α-Ga and diamond Ge.", "Our list of phases has no other structure of this formula, so none was compared."], "values": {"formation_energy_eV_per_atom": -0.562, "energy_above_hull_meV_per_atom": 24, "cohesive_energy_eV_per_atom": 4.35, "band_gap_eV": 0.0, "states_at_fermi_level_per_eV_per_atom": 0.2, "unenhanced_sommerfeld_coefficient_mJ_per_K2_per_mol_of_atoms": 0.48, "density_g_per_cm3": 7.4, "volume_Å3_per_atom": 18.6, "magnetic_order": "none", "dimensions_of_bonding": 3, "is_polar": false, "nearest_neighbours_Å": {"Cu–Ge": 2.41, "Ga–Ge": 2.57, "La–Ge": 3.24}, "neighbours": {"La": "8 Ge (4 at 3.24 and 4 at 3.30 Å), 6 Cu (4 at 3.26 and 2 at 3.36 Å) and 2 Ga at 3.36 Å", "Cu1": "4 Ge at 2.57 Å, 4 Ga at 3.02 Å and 4 La at 3.36 Å", "Cu2": "5 Ge (1 at 2.41 and 4 at 2.48 Å) and 4 La at 3.26 Å", "Ga": "4 Ge at 2.57 Å, 4 Cu at 3.02 Å and 4 La at 3.36 Å", "Ge1 and Ge2": "4 Cu at 2.48 Å, 4 Ge at 3.02 Å and 4 La at 3.30 Å", "Ge3": "3 Cu (1 at 2.41 and 2 at 2.57 Å), 2 Ga at 2.57 Å and 4 La at 3.24 Å"}, "shortest_distances_of_other_pairs_Å": {"Cu–Cu": 3.95}, "lowest_mixture_of_other_formulas": [{"formula": "LaCu2Ge2", "space_group": "I4/mmm", "share_of_atoms": 0.727, "formation_energy_eV_per_atom": -0.601, "structure_is_from": "the Materials Project"}, {"formula": "LaGaGe", "space_group": "P3m1", "share_of_atoms": 0.136, "formation_energy_eV_per_atom": -0.86, "structure_is_from": "Alexandria"}, {"formula": "LaCuGa6", "space_group": "P4/mmm", "share_of_atoms": 0.073, "formation_energy_eV_per_atom": -0.433, "structure_is_from": "Alexandria"}, {"formula": "Ge", "share_of_atoms": 0.064}], "energy_above_that_mixture_meV_per_atom": 24}, "structure": {"cell": {"a": 4.266, "c": 10.221}, "sites": [["La", "2g", 0, 0.5, 0.2542], ["Cu", "1a", 0, 0, 0], ["Cu", "2g", 0, 0.5, 0.6246], ["Ga", "1b", 0.5, 0.5, 0], ["Ge", "1c", 0.5, 0.5, 0.5], ["Ge", "1d", 0, 0, 0.5], ["Ge", "2g", 0, 0.5, 0.8603]], "relaxed_in": "r²SCAN", "before_relaxation": {"source": "a calculated one from the Alexandria database", "space_group": "P-4m2", "cell": {"a": 4.324, "c": 10.168}, "sites": [["La", "2g", 0, 0.5, 0.2549], ["Cu", "1a", 0, 0, 0], ["Cu", "2g", 0, 0.5, 0.623], ["Ga", "1b", 0.5, 0.5, 0], ["Ge", "1c", 0.5, 0.5, 0.5], ["Ge", "1d", 0, 0, 0.5], ["Ge", "2g", 0, 0.5, 0.8602]]}}, "notes_on_the_results": {"notes": ["No lower state came from starting with parallel spins.", "It has no gap, as the valence and conduction bands overlap, by at least 0.45 eV."]}, "run_times": {"relaxation_and_ground_state": ["The learned potential PET-MAD, first guess at the structure, which DFT may not use (10 atoms): 13 s on 4 vCPUs (AMD EPYC).", "r²SCAN single point, 5 runs (10 atoms): from 10 s (192 k-points, light settings) to 20 s (192 k-points, spin-polarised, light settings) on 4 vCPUs (AMD EPYC), summing to 80 s.", "r²SCAN relaxation (10 atoms, 196 k-points, 7 steps): 33 s on 4 vCPUs (AMD EPYC).", "r²SCAN relaxation (10 atoms, 486 k-points, 4 steps): 16 s on 16 vCPUs (AMD EPYC).", "r²SCAN single point with band energies, 2 runs (10 atoms, 256 k-points): 13 s (bands at 126 k-points) and 22 s (bands at 379 k-points) on 16 vCPUs (AMD EPYC).", "r²SCAN single point with band energies, 2 runs (10 atoms, 256 k-points): 13 s (bands at 10 k-points) and 32 s (bands at 50 k-points) on 4 vCPUs (AMD EPYC).", "Together these used 25 vCPU-minutes."]}}